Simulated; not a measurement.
{"fragment": "Al(N(CH3)2)", "formula": "AlC2H6N", "face": "Mo(111)", "about": "Part of a network of reactions for the thermal atomic layer deposition of Mo on itself. The slab was cut from the crystal at rev-vdW-DF2's lattice (a = 3.149 Å), and is 9.7 Å thick, with its lowest 50% of atoms held. In rev-vdW-DF2 its surface energy is 8% above that of the lowest face that was tried, (110). In rev-vdW-DF2's tests of this slab with Cl, CO and an adatom, a finer k-mesh than the energies' moved an energy of adsorption by up to 0.03 eV (1.5%), a wider cell (where the site was the same) by 0.010 eV (0.6%), and more held layers by 0.06 eV (3.7%), where the percentages are of those energies' mean size.", "method": "Plane-wave PAW DFT. rev-vdW-DF2 made the structures and vibrations, from starts that learned potentials proposed, and r²SCAN+rVV10, optB88-vdW and RPBE are single points on those structures. optB88-vdW is close kin to rev-vdW-DF2, so their agreement shows little, and RPBE has no dispersion, so it binds large fragments too weakly. A star marks what is adsorbed. Each fragment is alone in its cell on a clean face, where a film that grows is crowded and rough. Energies are electronic, with no zero-point energy unless they say so. The slab is Mo84, with its lowest 42 atoms held, in a cell of 1.20 nm² by 27.5 Å, with a dipole correction. Its k-mesh is 2×2 shifted for structures and 3×3 shifted for energies, which are extrapolated from a Gaussian smearing of 0.2 eV. Each energy had a search for lower electronic states. rev-vdW-DF2's also tested for a magnet, and the other methods have spin only where it found one. Free molecules and solids were relaxed in rev-vdW-DF2 too, in cells and meshes of their own, and each method has one cutoff for them and the slab. Atoms count as bonded within 1.22 times the sum of their covalent radii plus 0.1 Å, and hollows of different stacking aren't told apart. Wavenumbers are with the slab held still, so by the reduced mass the stretch of a bond to one of its atoms is too low, by up to about half where that atom is much the lighter.", "search": "The learned potential PET-MAD relaxed 112 starts, which were made by docking it at random sites. It then tried 64 changes to the lowest. Another learned potential relaxed 144 more starts. DFT relaxed 2 of the proposed structures.", "known_errors": ["Against 9 binding energies of H, O and small molecules on Ru, Rh and Ir, derived from measurements, the mean absolute error was 0.33 eV (29% of the mean size) in rev-vdW-DF2, 0.49 (43%) in r²SCAN+rVV10, 0.33 (29%) in optB88-vdW and 0.29 (25%) in RPBE. In rev-vdW-DF2, all of them were too strong. RPBE's error is mostly that of NH₃ and two alkanes, which it binds too weakly or not at all. In rev-vdW-DF2, 7 differences between them of over 0.2 eV (0.61 on average) were 25% off, and 100% had the right sign. So rev-vdW-DF2 missed our pass mark (0.2 eV and 25%, with differences under 50% off and 85% right in sign). Trends between faces are barely tested. No measured case had a halogen, a precursor or a large ligand, or was on Mo or a compound.", "In all 26 whole reactions that were checked against tabulated enthalpies (of metal halides, carbonyls and RuO₄), all four methods put the way from the gaseous precursor to the film too far uphill, by a mean 1.6 to 1.9 eV a molecule (47% to 57% of the mean size). Their spread doesn't show this error, and how it's shared among the steps is unknown.", "A random 75 early fragments were searched again, about three times as hard and from another seed. In rev-vdW-DF2 that found a state over 0.1 eV lower (3% of a mean formation energy) in 6 of them, by at most 0.8 eV. The larger ones among them had had about 50 to 65 starts on PET-MAD, where later ones have 112."], "formation_energy_eV": {"reaction": "Al(solid) + 2 CH4(g) + NH3(g) → Al(N(CH3)2)* + 2.5 H2(g)", "rev-vdW-DF2": -0.79, "r²SCAN+rVV10": -0.77, "optB88-vdW": -0.88, "RPBE": 0.36, "range": "1.24 eV, 177% of their mean size (0.11 eV without RPBE)", "signs": "differ, but only by RPBE's"}, "in_rev-vdW-DF2": {"bonded": "Al to 7 Mo; N to 1 Mo", "bonds_to_the_slab_Å": {"Al1–Mo(s)": [2.65, 2.78, 2.8, 2.8, 3.07, 3.08, 3.08], "N6–Mo(s)": [2.26]}, "own_bonds_Å": {"Al1–N6": 1.94, "C2–N6": 1.48, "N6–C7": 1.48}, "bader_charge_e": 0.18, "bader_charges_e": {"Al1": 0.93, "C2": 0.29, "N6": -1.34, "C7": 0.29}, "work_function_eV": {"clean": 4.27, "with_it": 3.91}, "d_band_centre_of_the_bonded_atoms_when_clean_eV": -0.17, "largest_move_of_a_slab_atom_Å": 0.16, "wavenumbers_cm-1": "74 104 119 167 168 223 231 243 267 335 398 510 895 1016 1075 1100 1127 1202 1379 1403 1417 1432 1432 1449 2881 2885 2932 2938 2972 2976", "poses_and_their_eV_above_it_on_the_structures_mesh": [["Al to 7 Mo; N to 1 Mo", 0.0], ["Al to 7 Mo; N to 1 Mo", 0.91]], "structure_Å": "Al1 0.00 0.00 1.05; C2 1.68 -1.55 2.93; H3 1.19 -2.38 2.40; H4 2.74 -1.83 3.11; H5 1.19 -1.43 3.92; N6 1.58 -0.31 2.15; C7 2.14 0.81 2.93; H8 2.00 1.76 2.39; H9 1.64 0.88 3.91; H10 3.22 0.66 3.11; Mo(s) 0.03 -0.01 -1.60; Mo(s) 1.67 1.91 -0.70; Mo(s) -2.50 0.48 -0.66; Mo(s) 0.83 -2.40 -0.70; Mo(s) -0.83 2.46 0.02; Mo(s) 2.57 -0.50 0.12; Mo(s) -1.68 -1.98 0.02"}, "run_times": ["a search for a fragment's poses with the learned potential PET-MAD (94 atoms): 436 s on 16 vCPUs (Intel Xeon).", "relaxations with a learned potential, and not DFT (94 atoms): 14 s on one shared H100.", "rev-vdW-DF2 relaxation of a slab, 3 runs (84 to 94 atoms): 71 to 240 s each on 16 vCPUs (AMD EPYC, Intel Xeon).", "rev-vdW-DF2 single point on a slab, with a search for lower electronic states, 3 runs (84 to 94 atoms): 73 to 1,134 s each on 16 vCPUs (AMD EPYC, Intel Xeon).", "r²SCAN+rVV10 single point on a slab, with a search for lower electronic states, 2 runs (84 to 94 atoms): 220 to 241 s each on 16 vCPUs (AMD EPYC).", "optB88-vdW single point on a slab, with a search for lower electronic states, 2 runs (84 to 94 atoms): 70 to 96 s each on 16 vCPUs (AMD EPYC).", "RPBE single point on a slab, with a search for lower electronic states, 2 runs (84 to 94 atoms): 80 to 105 s each on 16 vCPUs (AMD EPYC, Intel Xeon).", "rev-vdW-DF2 force constants of an adsorbate by finite differences in the DFT code, 2 runs (94 atoms): 1,085 to 2,259 s each on 16 vCPUs (AMD EPYC, Intel Xeon)."]}